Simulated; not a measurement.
{"formula": "K4Sn3Se8", "space_group": "Ccce", "property": "effective masses", "method": {"name": "r²SCAN+rVV10 without spin–orbit coupling or phonons, as the bare bands' conductivity masses, averaged over each edge's carriers at 300 K", "program": "The DFT code and BoltzTraP2 26.3.1", "known_error": "In our tests against HSE06 with spin–orbit coupling, r²SCAN's mean masses were 8% off for the electrons of 12 semiconductors and 13% off for the holes of nine, which were mostly too light."}, "notes": ["A carrier's mass is the harmonic mean over directions.", "The distance to the next band is the least at one k-point, among the states within 0.1 eV of the edge.", "Spin–orbit coupling on its heavy atoms can change the masses markedly.", "Coordinates of k are in the reciprocal axes of the conventional cell.", "The remaining notes are on the crystal's structure and ground state.", "The gap in r²SCAN+rVV10 is typically 20 to 30% too narrow, by our tests."], "values": {"electron_mass_mₑ": 0.53, "electron_masses_by_direction_mₑ": {"along b": 0.34, "along a": 0.7, "along c": 0.74}, "electron_density_of_states_mass_mₑ": 0.51, "effective_density_of_conduction_states_at_300_K_per_cm3": 9e+18, "conduction_bottom_at": "Γ", "distance_to_the_next_conduction_band_eV": 0.14, "hole_mass_mₑ": 2.7, "hole_masses_by_direction_mₑ": {"along c": 1.8, "along a": 2.0, "along b": 16}, "hole_density_of_states_mass_mₑ": 4.2, "effective_density_of_valence_states_at_300_K_per_cm3": 2.2e+20, "valence_top_at": "zone-boundary point k = (0, 1, 0)", "distance_to_the_next_valence_band_eV": 0.0}, "structure": {"origin_choice": 2, "cell": {"a": 8.174, "b": 27.846, "c": 8.147}, "sites": [["K", "8f", 0, 0.5165, 0.25], ["K", "8f", 0, 0.6435, 0.25], ["Sn", "4a", 0, 0.25, 0.25], ["Sn", "8f", 0, 0.1235, 0.25], ["Se", "16i", 0.1649, 0.1892, 0.0853], ["Se", "16i", 0.1831, 0.0763, 0.4335]], "relaxed_in": "r²SCAN+rVV10", "starting_structure": "a calculated one from the Materials Project"}, "ground_state": {"method": "r²SCAN+rVV10", "program": "dft", "energy_above_hull_meV_per_atom": 0, "magnetic_order": "none"}, "run_times": {"this_property": ["r²SCAN+rVV10 single point with band energies, 6 runs (30 atoms, 15 k-points): from 15 s (bands at 18 k-points) to 2.1 min (bands at 320 k-points) on 16 vCPUs (AMD EPYC), summing to 9.0 min.", "BoltzTraP2, band interpolation and Boltzmann transport (30 atoms, 11 bands, 496 irreducible k-points): 10 s on 4 vCPUs (AMD EPYC).", "Together these used 2.4 vCPU-hours."]}}